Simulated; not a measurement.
{"formula": "FeTa2O6", "space_group": "Pbcn", "property": "magnetic ground state among collinear orders", "method": {"name": "r²SCAN+U (U = 2.5 eV on Fe)", "program": "dft", "known_error": "On oxides and halides with a U in our tests, it told rightly whether a magnet has a net moment or is an antiferromagnet in 158 of 184, missed measured ordered moments by 0.3 μB on average, and gave an order to 10 of 11 that really have none. Its competing phases and elements may have used any of our builds. Put on one zero, their energies agreed within 0.13 meV per atom in nine of ten, but about one magnetic run in fifty ended in another state."}, "notes": ["The moments are spins alone, and a site's is that within a sphere whose radius is about 0.4 of its atom's shortest bond.", "A label such as O1 counts that element's sites, in the structure's order.", "The values with spin–orbit coupling rest on a further run, with no atom moved and the spins started along c. All the others leave it out.", "In our tests on oxides, the gap in r²SCAN with a U missed measured ones by 0.5 eV on average, and was about as often too wide as too narrow."], "caution": "Some of these results are doubtful; see the notes after them.", "values": {"magnetic_order": "ferromagnetic", "kind_of_order_is_decided_in_this_method": false, "net_moment_μB_per_formula_unit": 4.0, "magnetisation_T": 0.45, "site_moments_μB": {"Fe": 3.45, "O1": 0.04}, "with_spin_orbit": {"sizes_of_spin_moments_μB": {"Fe": 3.44}, "net_spin_moment_μB_per_formula_unit": 4.0}, "without_it_on_the_same_k_points": {"sizes_of_spin_moments_μB": {"Fe": 3.45}, "net_spin_moment_μB_per_formula_unit": 4.0}}, "measured": ["Measured on FeTa2O6 (P42/mnm): ordered moment 4.08 μB (for Fe)."], "structure": {"cell": {"a": 14.347, "b": 5.785, "c": 5.039}, "sites": [["Fe", "4c", 0, 0.162, 0.25], ["Ta", "8d", 0.1613, 0.3235, 0.7639], ["O", "8d", 0.081, 0.1199, 0.9168], ["O", "8d", 0.099, 0.3985, 0.4364], ["O", "8d", 0.245, 0.3748, 0.0897]], "relaxed_in": "r²SCAN+U (U = 2.5 eV on Fe)", "starting_structure": "a guess, made by putting other elements into a known structure and scaling its cell"}, "ground_state": {"method": "r²SCAN+U", "program": "dft", "energy_above_hull_meV_per_atom": 7}, "notes_on_the_results": {"notes": ["The lowest orders that were compared lie within 1 meV per magnetic atom of each other, so in this method the crystal would order only below about 10 K, if at all, unless other pairs of spins couple more strongly.", "The crystal lies 7 meV per atom above another structure of this formula, a measured one (COD 9012189) in space group P4_2/mnm.", "The magnetic order is undecided, since the lowest states are too close to rank with confidence. One of them has opposed spins and no net moment, and the values are for another.", "This is the lowest state found from 12 collinear starts. With the full k-points, and relaxed only where that promised a gain, the best other state, in which the share of Fe–Fe pairs that are opposed is all at 3.14 Å, all at 5.79 Å and half at 7.67 Å, lies within 0.1 meV per Fe of it. The gap depends on the order: in r²SCAN+U and on the same k-points, another state, with opposed spins and no net moment, has a gap that is 0.13 eV wider.", "The electrons with a U may settle in several states, and this is the lowest that a search found in this cell. A run that starts from free atoms' orbitals, with high parallel spins, ends instead in another insulating state. That lies 3 meV per atom above the lowest state that a search of the orbitals finds, with both on a starting guess that a learned potential had relaxed and DFT hadn't."]}}